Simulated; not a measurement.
{"step": "HCN* → CN* + H*", "face": "η₂-CuAl(001)", "about": "Part of a network of reactions for the thermal atomic layer deposition of CuAl on itself. The slab was cut from the crystal at rev-vdW-DF2's lattice (a = 12.064, b = 4.085, c = 6.914 Å), and is 11.3 Å thick, with its lowest 70% of atoms held and Al and Cu outermost. That cell is monoclinic, with β = 124.9°. In rev-vdW-DF2 it had the lowest surface energy of 43 endings of 6 low-index faces that aren't polar, each in its smallest cell, at chemical potentials midway between those of the film's equilibria with its two neighbouring solids. In rev-vdW-DF2's tests of this slab with Cl, CO and an adatom, a finer k-mesh than the energies' moved an energy of adsorption by up to 0.02 eV (1.6%), a wider cell (where the site was the same) by 0.01 eV (1.1%), and more held layers by 0.05 eV (3.6%), where the percentages are of those energies' mean size. The film is taken to be this form of the crystal, though it may grow in another, or be amorphous.", "method": "Plane-wave PAW DFT in our DFT code. rev-vdW-DF2 made the structures and vibrations, from starts that learned potentials proposed, and r²SCAN+rVV10, optB88-vdW and RPBE are single points on those structures. optB88-vdW is close kin to rev-vdW-DF2, so their agreement shows little, and RPBE has no dispersion, so it binds large fragments too weakly. A star marks what is adsorbed. Each fragment is alone in its cell on a clean face, where a film that grows is crowded and rough. Energies are electronic, with no zero-point energy unless they say so. The slab is Al60Cu55, with its lowest 80 atoms held, in a cell of 1.23 nm² by 27.5 Å, with a dipole correction. Its k-mesh is 2×2 shifted for structures and 3×3 shifted for energies, which are extrapolated from a Gaussian smearing of 0.2 eV. Each energy had a search for lower electronic states. rev-vdW-DF2's also tested for a magnet, and the other methods have spin only where it found one. Wavenumbers are with the slab held still, so by the reduced mass the stretch of a bond to one of its atoms is too low, by up to about half where that atom is much the lighter. Reactants and products are each at their lowest found, and apart, from runs that aren't among those timed here. Free molecules and solids were relaxed in rev-vdW-DF2 too, in cells and meshes of their own, and each method has one cutoff for them and the slab. Atoms count as bonded within 1.22 times the sum of their covalent radii plus 0.1 Å, and hollows of different stacking aren't told apart.", "search": "The learned potential PET-MAD began 18 scans and 40 guesses with the bonds half made, and refined the lowest, which it also tried at 24 other places. Another learned potential climbed from 32 copies of the lowest tops. DFT tried 3 of the lowest paths, and a lower one may exist. Moves between sites and conformers are taken to be faster than the step. One calculator jumped between all these structures, which is the likely cause of any warning on its trajectory's energy.", "known_errors": ["Against 15 barriers of small molecules on Ru, Rh, Ir and NiAl, derived from measurements (three are those of functionals that match molecular beams, one of them RPBE), the mean absolute error was 0.41 eV (46% of the mean size) in rev-vdW-DF2, 0.50 (55%) in r²SCAN+rVV10, 0.35 (39%) in optB88-vdW and 0.16 (18%) in RPBE. On average rev-vdW-DF2 put the 7 from the gas 0.56 eV (77%) too low, the 5 splittings on the surface 0.29 eV (31%) too low and the 3 recombinations 0.28 eV (22%) too high. In rev-vdW-DF2, 29 differences between them of over 0.2 eV (0.87 on average) were 58% off, and 86% had the right sign. So rev-vdW-DF2 missed our pass mark (0.2 eV and 25%, with differences under 50% off and 85% right in sign). RPBE met it. Trends between faces are barely tested. No measured case had a halogen, a precursor or a large ligand, or was on Mo or a silicide.", "A random 162 steps were searched again on PET-MAD alone, about three times as hard and from another seed. In rev-vdW-DF2 its top was over 0.1 eV lower (about 14% of a typical barrier) in 24, and that much higher in 11. Only 10 of the lower ones were converged saddles that lead to the products, and those were at most 0.5 eV lower.", "As a test of the program alone, VASP made r²SCAN+rVV10 single points on the same structures for 1099 steps of smaller fragments without spin. Its barriers differed from our DFT code's by a mean 0.004 eV (0.6% of their mean size), and by at most 0.03."], "outcome": "The top is a saddle that was converged on DFT's forces, with a negative curvature along its mode. DFT relaxations from its two sides gave the structures before and after it. Those could stop at 0.05 eV/Å, so either may be a shelf and no true minimum.", "top_above_the_reactants_eV": {"rev-vdW-DF2": 0.67, "r²SCAN+rVV10": 0.67, "optB88-vdW": 0.68, "RPBE": 0.78, "range": "0.11 eV, 16% of their mean size (0.01 eV without RPBE)"}, "top_above_the_free_molecule_eV": {"rev-vdW-DF2": -0.72, "r²SCAN+rVV10": -0.68, "optB88-vdW": -0.82, "RPBE": -0.11, "range": "0.71 eV, 122% of their mean size (0.14 eV without RPBE)", "signs": "agree"}, "reaction_energy_eV": {"rev-vdW-DF2": -0.13, "r²SCAN+rVV10": -0.22, "optB88-vdW": -0.19, "RPBE": -0.1, "range": "0.12 eV, 75% of their mean size (0.09 eV without RPBE)", "signs": "agree"}, "rates": {"about": "By transition-state theory, at kT/h over the highest in free energy of the top and the two sides, with no tunnelling, diffusion or count of equivalent paths. Where two fragments meet, a constant is per site, and is to be multiplied by both coverages. The adsorbate's atoms vibrate harmonically on a rigid slab, with imaginary modes and those under 50 cm⁻¹ raised to that, which understates the entropy of what is loosely bound.", "°C": [200, 300, 400], "forward": {"rev-vdW-DF2_zero_point_change_to_the_top_eV": -0.14, "rev-vdW-DF2_prefactor_over_the_top_at_300_°C_per_s": "7.9e+12", "log10_rate_constant_per_s": {"rev-vdW-DF2": [7.2, 8.2, 9.0], "r²SCAN+rVV10": [7.2, 8.2, 9.0], "optB88-vdW": [7.0, 8.1, 8.8], "RPBE": [6.0, 7.2, 8.1], "range": [1.2, 1.0, 0.9], "range_without_RPBE": [0.2, 0.1, 0.2]}}, "backward": {"rev-vdW-DF2_zero_point_change_to_the_top_eV": -0.03, "rev-vdW-DF2_prefactor_over_the_top_at_300_°C_per_s": "3.7e+12", "log10_rate_constant_per_s": {"rev-vdW-DF2": [4.4, 5.8, 6.8], "r²SCAN+rVV10": [3.4, 5.0, 6.1], "optB88-vdW": [3.6, 5.1, 6.2], "RPBE": [3.4, 5.0, 6.1], "range": [1.0, 0.8, 0.7], "range_without_RPBE": [1.0, 0.8, 0.7]}}, "from_the_gas": {"about": "Of an ideal gas that is trapped at every collision, and then either leaves or takes this step, on 15 sites a nm².", "collisions_per_site_and_s_at_10_Pa": [16000.0, 14000.0, 13000.0], "log10_chance_per_collision": {"rev-vdW-DF2": [0.0, 0.0, 0.0], "r²SCAN+rVV10": [0.0, 0.0, 0.0], "optB88-vdW": [0.0, 0.0, 0.0], "RPBE": [-1.5, -1.8, -2.0], "range": [1.5, 1.8, 2.0], "range_without_RPBE": [0.0, 0.0, 0.0]}}}, "in_rev-vdW-DF2": {"apart": {"HCN*": "C to 1 Al; N to 1 Al", "CN*": "C to 1 Al; N to 1 Al", "H*": "H to 1 Al"}, "along_the_path": {"before": {"eV_against_the_top_on_the_structures_mesh": -0.63, "parting_C1–H2_Å": 1.11, "bonded": "C to 1 Al; N to 1 Al"}, "top": {"eV_against_the_top_on_the_structures_mesh": 0.0, "parting_C1–H2_Å": 1.29, "bonded": "C to 1 Al; H to 1 Al; N to 1 Al"}, "after": {"eV_against_the_top_on_the_structures_mesh": -0.73, "parting_C1–H2_Å": 3.08, "bonded": "C to 1 Al; H to 1 Al; N to 1 Al"}}, "at_the_top": {"bonds_to_the_slab_Å": {"C1–Al(s)": [2.07], "H2–Al(s)": [2.0], "N3–Al(s)": [1.87]}, "own_bonds_Å": {"C1–H2": 1.29, "C1–N3": 1.23}, "bader_charge_e": -1.46, "bader_charges_e": {"C1": 0.29, "H2": -0.21, "N3": -1.54}, "work_function_eV": {"clean": 4.09, "with_it": 4.4}, "largest_move_of_a_slab_atom_Å": 0.33, "wavenumbers_cm-1": "219i 141 208 325 438 502 1047 1132 1688", "structure_Å": "C1 0.00 0.00 1.52; H2 0.72 -1.07 1.62; N3 -1.21 -0.05 1.72; Al(s) 0.94 1.20 0.12; Al(s) 1.12 -2.43 0.20; Al(s) -2.35 -0.41 0.28"}}, "notes": ["No barrier was sought between the gas and its adsorbed state."], "run_times": ["a search for a fragment's poses with the learned potential PET-MAD (118 atoms): 256 s on 16 vCPUs (AMD EPYC).", "a search for a step's saddles with the learned potential PET-MAD (118 atoms): 1,492 s on 16 vCPUs (Intel Xeon).", "rev-vdW-DF2 search for a saddle and its ends in our DFT code, with the learned potential PET-MAD choosing the steps (118 atoms): 1,764 s on 16 vCPUs (Intel Xeon).", "rev-vdW-DF2 relaxation of a slab in our DFT code (115 atoms): 109 s on 16 vCPUs (Intel Xeon).", "rev-vdW-DF2 single point on a slab in our DFT code, with a search for lower electronic states, 3 runs (115 to 118 atoms): 61 to 1,263 s each on 16 vCPUs (Intel Xeon).", "r²SCAN+rVV10 single point on a slab in our DFT code, with a search for lower electronic states, 2 runs (115 to 118 atoms): 171 to 779 s each on 16 vCPUs (AMD EPYC, Intel Xeon).", "optB88-vdW single point on a slab in our DFT code, with a search for lower electronic states, 2 runs (115 to 118 atoms): 123 to 266 s each on 16 vCPUs (Intel Xeon).", "RPBE single point on a slab in our DFT code, with a search for lower electronic states, 2 runs (115 to 118 atoms): 43 to 55 s each on 16 vCPUs (AMD EPYC).", "searches for saddles and their ends with a learned potential, and not DFT (118 atoms): 11 s on one shared H100.", "rev-vdW-DF2 force constants of an adsorbate by finite differences in our DFT code (118 atoms): 403 s on 16 vCPUs (AMD EPYC)."]}